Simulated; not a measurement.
{"formula": "Ti2Ta4C3P3", "space_group": "C2/c", "property": "plasma frequency and Fermi velocity", "method": {"name": "r²SCAN", "program": "The DFT code and BoltzTraP2 26.3.1", "known_error": "In our tests on 28 metals, its plasma frequencies missed the measured ones by 13% in the median and were mostly too high, most of all in the magnets Fe and FeSn, at 1.7 and 2.6 times the measured."}, "notes": ["BoltzTraP2 interpolated the bands from 1392 irreducible k-points. The sums over the Fermi surface are at 300 K, without spin–orbit coupling. The plasma frequency is Drude's, unscreened. All electrons are taken to have one mean free path λ, which isn't calculated. Correlations that make electrons heavier are left out."], "structure": {"cell": {"a": 9.768, "b": 5.645, "c": 11.891, "beta": 105.9}, "sites": [["Ti", "8f", 0.0485, 0.0821, 0.8995], ["Ta", "8f", 0.1167, 0.4139, 0.1006], ["Ta", "8f", 0.2179, 0.4178, 0.3994], ["C", "4c", 0.25, 0.25, 0], ["C", "8f", 0.0823, 0.247, 0.5], ["P", "4e", 0, 0.5916, 0.25], ["P", "8f", 0.1624, 0.0791, 0.2501]], "relaxed_in": "r²SCAN", "starting_structure": "a calculated one from the Open Quantum Materials Database"}, "values": {"plasma_frequency_eV": 3.83, "rms_fermi_velocity_1e5_m_per_s": 5.7, "resistivity_times_mean_free_path_1e-16_ohm_m2": 19.8, "lowest_plasma_frequency_eV": 3.77, "highest_plasma_frequency_eV": 3.94, "resistivity_times_mean_free_path_along_best_axis_1e-16_ohm_m2": 19.6, "resistivity_times_mean_free_path_along_worst_axis_1e-16_ohm_m2": 20.0}, "ground_state": {"method": "r²SCAN", "program": "dft", "energy_above_hull_meV_per_atom": 0, "magnetic_order": "none"}, "notes_on_the_results": {"notes": ["The plasma frequency is 3.94 eV at 9° from the normal to the ab plane, 3.78 along b and 3.77 at 9° from a, with a root mean square of 3.83. On their own k-mesh, these sums have 0.23 states per eV and atom at the Fermi level.", "The resistivity times λ is 19.6 × 10⁻¹⁶ Ω m² along b, 19.7 at 4° from the normal to the bc plane and 20.0 at 4° from c, with a harmonic mean of 19.8."]}, "run_times": {"this_property": ["r²SCAN single point with band energies, 8 runs (24 atoms, 144 k-points): from 17 s (bands at 72 k-points) to 56 s (bands at 696 k-points) on 16 vCPUs (AMD EPYC), summing to 6.1 min.", "BoltzTraP2, band interpolation and Boltzmann transport, 4 runs (24 atoms, 12 bands): from 4 s (72 irreducible k-points) to 10 s (1,392 irreducible k-points) on 4 vCPUs (Intel Xeon), summing to 24 s.", "Together these used 99 vCPU-minutes."]}}